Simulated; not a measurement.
{"formula": "La4PtPSe2", "space_group": "P2/m", "property": "electric field gradients and quadrupole couplings", "method": {"name": "r²SCAN+rVV10", "program": "dft", "known_error": "In our tests on 74 crystals, 83 quadrupole couplings of various elements lay typically 10% from the measured ones, and within 25% four times in five, though small ones can be far off."}, "notes": ["The gradients are for atoms at rest. Vzz is the tensor's principal value of largest size. A coupling is the size of eQVzz/h, for the isotope's tabulated quadrupole moment Q (Stone, IAEA, INDC(NDS)-0833, 2021). A site's number counts its element's sites in the structure's order.", "Spin–orbit coupling is left out, which can move the gradients at and beside Pt. In our tests it moved some heavy elements' by next to nothing, and Bi's in Bi₂Se₃ by over half."], "caution": "Some of these results are doubtful; see the notes after them.", "values": {"sites": {"La1": {"Vzz_1e21_V_per_m2": 1.76, "asymmetry": 0.37, "Vzz_axis": "along its bonds to Pt and Se", "isotope": "139La", "quadrupole_coupling_size_MHz": 8.78, "highest_NQR_line_MHz": 1.85}, "La2": {"Vzz_1e21_V_per_m2": -4.84, "asymmetry": 0.87, "Vzz_axis": "along its bonds to P and Se", "isotope": "139La", "quadrupole_coupling_size_MHz": 24.1, "highest_NQR_line_MHz": 4.75}, "Pt": {"Vzz_1e21_V_per_m2": null}, "P": {"Vzz_1e21_V_per_m2": 0.93, "asymmetry": 0.42}, "Se1": {"Vzz_1e21_V_per_m2": 1.88, "asymmetry": 0.4}, "Se2": {"Vzz_1e21_V_per_m2": -0.79, "asymmetry": 0.33}}}, "structure": {"cell": {"a": 7.495, "b": 4.218, "c": 7.531, "beta": 109.62}, "sites": [["La", "2m", 0.2605, 0, 0.7591], ["La", "2n", 0.2405, 0.5, 0.2308], ["Pt", "1a", 0, 0, 0], ["P", "1e", 0.5, 0.5, 0], ["Se", "1f", 0, 0.5, 0.5], ["Se", "1g", 0.5, 0, 0.5]], "relaxed_in": "r²SCAN+rVV10", "starting_structure": "a calculated one from the Alexandria database"}, "ground_state": {"method": "r²SCAN+rVV10", "program": "dft", "energy_above_hull_meV_per_atom": 73, "magnetic_order": "none"}, "notes_on_the_results": {"notes": ["In 10²¹ V/m², Vzz comes out as −28.3 (asymmetry 0.09) at Pt. That isn't given as a value, since it's what is left of large parts that cancel, on which our codes have disagreed.", "At P, Se1 and Se2, a coarser mesh of k-points may change the gradient by up to a quarter, or by 0.04 × 10²¹ V/m² where it is small.", "Where the asymmetry is near 1, Vzz's sign and axis say little."]}, "run_times": {"this_property": ["r²SCAN+rVV10 single point with electric field gradients, 2 runs (8 atoms): 24 s (864 k-points) and 40 s (1,760 k-points) on 16 vCPUs (AMD EPYC)."]}}